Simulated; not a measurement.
{"formula": "MgTiO3", "space_group": "R-3", "property": "the optical frequencies, with the atoms that move in each", "method": {"name": "lattice dynamics at Γ, starting from the crystal as relaxed in MS2", "program": "VASP 6.6.1", "run_in": "MS2", "as_run": ["VASP calculated the vibrations at Γ from displacements in MS2, for the relaxed crystal."], "in_general": "The harmonic frequencies at the zone centre of the primitive cell are calculated in the ground state's own method and magnetic order, for a metal or an insulator. They leave out the longitudinal shift, anharmonicity and the rest of the zone, so they can't show that a crystal is stable. Against 15 or more crystals' measurements, r²SCAN's and HSE06's highest frequency was typically 2 or 3% off, more if soft. Our DFT code gives the force constants, or VASP the forces on displaced atoms, from which our own scripts take them. The scripts impose the crystal's symmetry and the acoustic sum rule, and find the modes."}, "notes": ["VASP calculated the vibrations at Γ from displacements in MS2, for the relaxed crystal."], "structure": {"cell": {"a": 5.051, "c": 13.846}, "sites": [["Mg", "6c", 0, 0, 0.1452], ["Ti", "6c", 0, 0, 0.3558], ["O", "18f", 0.0185, 0.3721, 0.9199]], "relaxed_in": "MS2", "starting_structure": "a measured one from the Crystallography Open Database"}, "values": {"lowest_optical_vibration_at_Γ_in_cm⁻¹": 225, "highest_vibration_at_Γ_without_the_longitudinal_shift_in_cm⁻¹": 709}, "notes_on_the_results": {"notes": ["Optical vibrations at Γ in cm⁻¹, each with the element that has the largest share of its kinetic energy: 225 (76% Ti), 270 (×2, 41% O), 283 (×2, 88% O), 304 (73% Mg), 306 (58% O), 322 (×2, 47% Ti), 325 (×2, 53% Mg), 353 (×2, 51% Mg), 393 (96% O), 408 (48% O), 444 (×2, 93% O), 484 (×2, 64% O), 495 (98% O), 509 (61% O), 549 (×2, 86% O), 646 (×2, 85% O), 707 (93% O), 709 (99% O). In a polar crystal these are the transverse frequencies.", "Each element's frequency in cm⁻¹, if one of its atoms moved in every primitive cell, all in step, with the other atoms held, as a root mean square over sites and directions: Mg 321, Ti 353 and O 470. The root mean square of all the frequencies at Γ, with the three acoustic ones as zero, is 422 cm⁻¹."]}, "run_times": {"this_calculation": ["VASP, MS2 forces in one displaced cell for Γ phonons, 10 runs (10 atoms, 98 k-points): 44 s to 1.8 min each on 16 vCPUs, summing to 12 min."]}}